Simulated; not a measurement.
{"property": "migration barrier of a dopant or an impurity", "host": "Ga2O3", "host_structure": "β-phase", "guest": "Ni", "defect": "interstitial Ni", "charge": 1, "unpaired_electrons": 1, "choice_of_charge": "A rough first look in r²SCAN tried the charges +2, +1 and 0. This one was taken as the lowest of those over part of the gap. It needn't be the stable one at a given Fermi level.", "definition": "The highest point of the lowest path that was found on which the guest can travel without end in at least one direction, counted from the defect's lowest form (a form is a relaxed local minimum), at a fixed charge and spin. As for diffusion in equilibrium, the path needn't pass through that form, though a guest that starts there has to get out of it first. The guest may take a host atom's site while that atom stays beside it (within 3.3 Å for the lowest form, unless the path has a lower one, and about 4.5 Å on the way, or 0.3 Å more in the larger cell). It leaves out the energy to form the defect, and any trapping at others.", "method": "Plane-wave PAW DFT in our DFT code, on the host's r²SCAN lattice, with the supercell fixed and all atoms free. Forms were relaxed from many starts and joined by climbing-image elastic bands, in r²SCAN at 420 eV, in 90 sites with one mean-value k-point. The search then went on from its low forms and hops in 240 sites with one mean-value k-point. In all it took 100 relaxations and 60 bands in r²SCAN. r²SCAN's barrier is from single points on the deciding structures, at 520 eV with 2×2×2 k-points. HSE06's adds to each of those the change from r²SCAN to HSE06 in the 90-site cell, where both relaxed the forms and the bands. HSE06 had no search of its own. The number of unpaired electrons was held, and a path on which it changes could be lower. A charged cell has a uniform background, and no correction, which would nearly cancel in a barrier. There is no zero-point, thermal, spin–orbit or added dispersion term.", "known_errors": "Against measured barriers of interstitials, r²SCAN missed 13 in covalent semiconductors, mostly silicon, by 0.11 eV on average (at worst 0.75 too low); 5 of H, Li and He in TiO₂, SnO₂ and In₂O₃ by 0.42 eV on average (at worst 1.15 too low); and 10 loosely measured ones, most in nitrides, by 0.43 eV on average (at worst 1.15 too low). HSE06 did about as well. None was of a halogen or in HfO₂, ZrO₂ or Al₂O₃, and a measured barrier can include trapping or be along a harder direction. The search can miss a lower form or path. A second one, with other random starts and twice the effort, moved 3 of 97 barriers by over 0.1 eV. VASP, on the same structures, came within 0.02 eV of 18 r²SCAN barriers of closed-shell defects in hosts with a gap, on average, and 0.11 at worst.", "migration_barrier_eV": {"r2SCAN": 0.08, "HSE06": 0.08}, "r2SCAN_barrier_is_for_travel": "along [0 1 0]", "directions": {"about": "These are r²SCAN's as relaxed, and those by extent count from form A. Directions and planes are in the conventional cell, and stand for their equivalents, which together may span more dimensions than one path does. All but the lowest had a lighter search, and so are upper bounds.", "r2SCAN_barriers_by_extent_of_travel_eV": {"along [0 1 0]": 0.08, "within the (2 0 -1) plane": 1.36, "in all three dimensions": 1.66}}, "path": {"about": "Structures and energies here are r²SCAN's as relaxed, before the final single points, and energies count from form A. A letter stands for all of a form's copies by symmetry, and a hop may be taken either way. Up to five of the lowest forms are listed, with those on the path. Other atoms than those named may lie well off their sites.", "forms": {"A": {"r2SCAN_energy_eV": 0.0, "is": "Ni between the sites. Nearest to the guest are 3 O at 1.82 to 2.07 Å."}, "B": {"r2SCAN_energy_eV": 0.17, "is": "Ni between the sites. Nearest to the guest are 3 O at 1.87 to 2.01 Å, 1 Ga at 2.18 Å and 1 O at 2.21 Å."}, "C": {"r2SCAN_energy_eV": 0.52, "is": "Ni between the sites. Nearest to the guest are 3 O at 1.84 to 1.96 Å, 1 O at 2.18 Å and 1 Ga at 2.21 Å."}, "D": {"r2SCAN_energy_eV": 0.99, "is": "Ni between the sites. Nearest to the guest are 2 O at 1.84 Å, 1 O at 2.06 Å and 1 Ga at 2.20 Å."}, "E": {"r2SCAN_energy_eV": 1.24, "is": "Ni between the sites. Nearest to the guest are 2 O at 1.84 Å and 2 O at 2.27 to 2.28 Å."}}, "hops": [{"hop": 1, "between": ["A", "A"], "largest_moves": "Ni by 2.1 Å", "r2SCAN_energies_along_it_eV": [0.0, 0.0, 0.08, 0.0, 0.01, 0.0], "is_the_highest": true, "its_moments_or_occupations_change_on_the_way": true}, {"hop": 2, "between": ["A", "A"], "largest_moves": "Ni by 0.6 Å", "r2SCAN_energies_along_it_eV": [0.0, 0.01, 0.01, 0.01, 0.0]}], "a_sequence_of_hops_that_repeats": [1, 2], "at_the_highest_saddle": "Nearest to the guest are 2 O at 1.82 Å."}, "r2SCAN_as_relaxed_by_sites_in_the_supercell_eV": {"90": 0.07, "240": 0.08, "90, for the larger cell's form and saddle": 0.07}, "structures": {"about": "The cells are the host's r²SCAN ones. The atoms are those within 4.5 Å of the guest, in Å from it, as r²SCAN relaxed them. The saddle needn't lie beside the lowest form.", "space_group": "C2/m (12)", "conventional_cell_ang": [[12.255, 0.0, 0.0], [0.0, 3.039, 0.0], [-1.386, 0.0, 5.64]], "supercell_ang": [[13.641, 0.0, -5.64], [-2.772, 9.117, 11.281], [-2.772, -9.117, 11.281]], "lowest_form": ["Ni 0.00 0.00 0.00", "O -1.66 -0.36 0.68", "O 1.30 1.23 -0.55", "O 1.06 -1.70 -0.54", "Ga -1.99 -0.32 -1.27", "Ga 1.63 1.24 1.35", "Ga 1.58 -0.30 -1.92", "O -0.52 -0.30 -2.48", "Ga 1.55 -1.80 1.27", "O 0.17 1.22 2.53", "Ga -1.81 1.24 1.92", "O 2.58 -0.31 1.57", "O -1.37 2.68 0.68", "O 0.15 -1.81 2.52", "Ga -1.79 -1.88 1.90", "O -2.88 1.25 -1.43", "Ga -1.83 2.73 -1.10", "Ga 1.43 2.78 -1.74", "O -0.47 2.70 -2.38", "O -1.38 -3.33 0.68", "O 3.39 -0.31 -1.40", "O -2.88 -1.87 -1.43", "O 1.58 1.21 -3.15", "O -1.90 -0.30 3.25", "Ga 0.01 -0.30 3.94", "O 1.58 -1.82 -3.14", "Ga -1.84 -3.35 -1.09", "Ga 1.38 -3.33 -1.73", "Ga -0.35 1.21 -3.84", "O 2.54 2.79 1.54", "O -0.49 -3.30 -2.39", "O -3.68 1.22 1.52", "Ga -0.36 -1.81 -3.84", "O -3.68 -1.85 1.53", "O 1.05 4.26 -0.56", "O 2.51 -3.33 1.50"], "highest_saddle": ["Ni 0.00 0.00 0.00", "O 1.51 0.82 -0.61", "O -1.51 -0.82 0.61", "Ga -1.83 -0.79 -1.32", "Ga 1.83 0.79 1.32", "O 1.17 -2.15 -0.61", "O -1.17 2.15 0.61", "O 0.35 0.76 2.51", "O -0.35 -0.76 -2.51", "Ga -1.69 0.76 1.91", "Ga 1.69 -0.76 -1.91", "Ga -1.68 2.25 -1.17", "Ga 1.68 -2.25 1.17", "O 2.73 -0.78 1.50", "O -2.73 0.78 -1.50", "O -0.31 2.25 -2.44", "O 0.31 -2.25 2.44", "Ga 1.61 2.34 -1.82", "Ga -1.61 -2.34 1.82", "O 1.74 0.75 -3.20", "O -1.74 -0.75 3.20", "O -2.72 -2.34 -1.49", "O 2.72 2.34 1.49", "O -3.53 0.76 1.46", "O 3.53 -0.76 -1.46", "Ga 0.18 -0.76 3.89", "Ga -0.18 0.76 -3.89", "O 1.21 3.81 -0.62", "O -1.21 -3.81 0.62", "O -1.74 2.27 3.19", "O 1.74 -2.27 -3.19", "Ga 1.67 3.82 1.15", "Ga -1.67 -3.82 -1.15", "Ga -1.54 3.78 1.77", "Ga 1.54 -3.78 -1.77", "O -3.51 -2.31 1.47", "O 3.51 2.31 -1.47"]}, "warnings_in_any_run_including_those_set_aside": {"cutoff_below_recommended": "The cutoff of 420 eV is below the recommended 500 eV.", "changed_orbitals": "An atom's p, d or f electrons moved to other orbitals or atoms between two SCF runs.", "changed_spin": "The magnetic moment of an atom or the cell changed by 0.3 Bohr magnetons between two SCF runs.", "lost_moment": "An atom or the cell lost its initial magnetic moment.", "neb_electronic_states": "The barrier may be based on energies from two different electronic states.", "barrier_in_doubt": "The path is highest at an end point, so it has no barrier, to the accuracy of force_tolerance.", "neb_end_point": "The last end point is at least 0.002 eV higher than another geometry on the same side of the energy maximum, so the barrier from this end point is underestimated."}, "run_times": ["a first look at one charge, with several r²SCAN relaxations side by side, in our DFT code (91 atoms): 416 s on 16 vCPUs (AMD EPYC).", "a stretch of the search, which is many r²SCAN relaxations and elastic bands, in our DFT code, 3 runs (91 atoms): 803 to 6,536 s each on 16 vCPUs (AMD EPYC).", "r²SCAN single point, in our DFT code, 2 runs (91 atoms): 25 to 36 s each on 16 vCPUs (AMD EPYC).", "a stretch of the search, which is many r²SCAN relaxations and elastic bands, in our DFT code, 2 runs (241 atoms): 1,658 to 6,264 s each on 32 vCPUs (AMD EPYC).", "r²SCAN single point, at the higher cutoff and on the finer mesh, in our DFT code, 4 runs (241 atoms): 527 to 676 s each on 16 vCPUs (AMD EPYC).", "relaxations in r²SCAN and then in HSE06, in our DFT code, 2 runs (91 atoms): 248 to 276 s each on 16 vCPUs (AMD EPYC).", "elastic bands in r²SCAN and then in HSE06, with their ends' relaxations, in our DFT code, 2 runs (91 atoms): 996 to 1,483 s each on 16 vCPUs (AMD EPYC).", "HSE06 single point, in our DFT code (91 atoms): 208 s on 16 vCPUs (AMD EPYC)."]}